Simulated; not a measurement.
{"formula": "WCl4", "space_group": "Immm", "property": "relaxed structure and ground state", "method": {"name": "PBE", "program": "dft", "in_general": "The crystal is relaxed with density functional theory in a plane-wave PAW code, using PBE, a GGA functional, with spin. DFT starts from a learned potential's guess (PET-MAD or PET-OMat) where that lies near the starting structure, and from the starting structure too where the guess goes far. A few collinear magnetic orders are tried wherever a moment survives, and the relaxation keeps the starting symmetry unless such an order lowers it. All this is at 0 K, for perfectly ordered crystals, without zero-point energy, spin–orbit coupling, a Hubbard U or long-range dispersion forces."}, "structure": {"cell": {"a": 6.507, "b": 8.81, "c": 10.286}, "sites": [["W", "4e", 0.2046, 0, 0], ["Cl", "4i", 0, 0, 0.1913], ["Cl", "4j", 0.5, 0, 0.1595], ["Cl", "8n", 0.2378, 0.2599, 0]], "relaxed_in": "PBE", "starting_structure": "a calculated one from the Materials Project", "before_relaxation": {"space_group": "C2/m", "cell": {"a": 12.186, "b": 6.467, "c": 8.289, "beta": 130.82}, "sites": [["W", "4g", 0, 0.2036, 0], ["Cl", "4i", 0.212, 0, 0.1833], ["Cl", "4i", 0.3233, 0, 0.8472], ["Cl", "8j", 0.0216, 0.2383, 0.295]]}}, "values": {"volume_Å3_per_atom": 29.48, "density_g_per_cm3": 3.67, "formation_energy_eV_per_atom": -0.892, "band_gap_eV": 0.34, "least_direct_gap_eV": 0.39, "magnetic_order": "none"}, "notes_on_the_results": {"notes": ["Relaxed WCl₄: space group Immm, 10 atoms in the primitive cell, 29.48 Å³ per atom, 3.67 g/cm³", "The crystal began in space group C2/m with 10 atoms in the primitive cell, and ended within 0.03 Å of this higher symmetry.", "Neighbours: W has 6 Cl (2 at 2.30, 2 at 2.38 and 2 at 2.53 Å) and 1 W at 2.66 Å [WCl₆ octahedron, angles 81 to 112°]. Cl1 has 2 W at 2.38 Å (68° apart). Cl2 has 2 W at 2.53 Å (99° apart). Cl3 has 1 W at 2.30 Å.", "The strongest bonds, judged by their lengths, form chains, and the shortest contact between those is Cl–Cl at 4.18 Å.", "Formation energy: −0.892 eV per atom, from bcc W (space group Im-3m) and Cl₂ molecules.", "Magnetism: no moments. No lower state came from starting with parallel or opposed spins.", "Band gap (PBE): 0.34 eV, indirect, from a point near k = (0.64, 0, 0) to the zone-boundary point k = (0, 0.5, 0.5). The least direct gap is 0.39 eV, at a point near k = (0.67, 0, 0). Here k is in the reciprocal axes of the conventional cell."]}, "run_times": {"this_calculation": ["PBE single point, 5 runs (10 atoms): from 5 s (45 k-points, light settings) to 13 s (45 k-points, spin-polarised) on 4 vCPUs (AMD EPYC), summing to 43 s.", "PBE relaxation, 2 runs (10 atoms): 8 s (144 k-points, 2 steps) and 17 s (100 k-points, 10 steps) on 16 vCPUs (AMD EPYC).", "PBE relaxation (10 atoms, 72 k-points, 2 steps): 15 s on 4 vCPUs (AMD EPYC).", "PBE single point with band energies, 3 runs (10 atoms, 75 k-points): from 8 s (bands at 30 k-points) to 11 s (bands at 108 k-points) on 4 vCPUs (AMD EPYC), summing to 28 s.", "Together these used 12 vCPU-minutes."]}}